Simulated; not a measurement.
{"formula": "YSc2N3", "space_group": "P-3m1", "property": "point defect", "of": {"defect": "Ho on Y's site"}, "method": {"name": "r²SCAN supercell at one k-point, searched from several starting structures in PBEsol, corrected for its size, and set against HSE06's band edges, with the 4f electrons of Ho held in the core, as many as Ho³⁺ has", "program": "VASP 6.6.1, with our DFT code for the band edges and the permittivity, and pydefect 0.10.1 for the correction", "known_error": "This sort of defect wasn't checked systematically, but donors' levels deeper than 0.1 eV were 0.4 eV from measured ones on average, and anion vacancies' 0.6 eV; any level at which the 4f shell of Ho gains or loses an electron is missing, and so is any charge that needs one; formation energies were 0.5 eV off for Schottky and Frenkel pairs, nearly all in halides, and a like calculation of neutral oxygen vacancies was 0.8 eV off."}, "notes": ["The 4f electrons of Ho are held in the core, so any band edge, level or trapping that they would bring is left out.", "An electron that might trap itself beside it wasn't sought. Only the nearest neighbours are listed, so longer bonds may be left out."], "caution": "Some of these results are doubtful; see the notes after them.", "values": {"host_band_gap_eV": 0.91, "stable_charges": [0], "transition_levels": [], "formation_energy_with_fermi_level_at_valence_band_top_eV": {"0": 0.01}, "formation_energy_with_fermi_level_in_mid_gap_eV": 0.01, "growth_for_these_energies": {"favours_the_defect": "most", "chemical_potentials_from_elements_at_0_K_eV": {"Ho": -0.17, "Y": 0.0}, "in_equilibrium_with": ["the phases into which the crystal would decompose, in its place", "solid YN from the Materials Project", "solid HoN from the Materials Project"]}}, "structure": {"cell": {"a": 3.278, "c": 8.029}, "sites": [["Y", "1a", 0, 0, 0], ["Sc", "2d", "1/3", "2/3", 0.3404], ["N", "1b", 0, 0, 0.5], ["N", "2d", "1/3", "2/3", 0.8198]], "relaxed_in": "r²SCAN", "starting_structure": "a calculated one from the Open Quantum Materials Database"}, "ground_state": {"method": "r²SCAN", "program": "our DFT code", "energy_above_hull_meV_per_atom": 54, "magnetic_order": "none"}, "notes_on_the_results": {"notes": ["Charges from +2 to −2 were calculated, in a supercell of 54 atoms whose images lie 9.8 Å apart. There, at one mean-value k-point, away from Γ, VASP relaxed 15 defect structures with PBEsol, and then, with r²SCAN, the best at each charge that the defect held. A relaxation stops, often at its first step in the second functional, once it is predicted to gain under 4 meV more in the first or 8 meV in the second, and that gain is counted. One that runs out of steps may have up to 50 meV left. The size correction (after Kumagai and Oba) uses a static permittivity of 59.", "Aligned by the mean electrostatic potential, HSE06's valence-band top lies 0.42 eV below r²SCAN's, and its conduction-band bottom 0.13 eV above r²SCAN's, whose gap is 0.36 eV with the supercell's settings. Unless it is said below, a deep level stays put while those edges move, so its depth changes by that edge's shift.", "The defect is neutral at every Fermi level, with no level in the gap.", "At a charge of 0, it has 6 N at 2.37 Å, where Y had 6 N at 2.38 Å.", "These energies put the crystal 54 meV per atom above its competing phases of other formulas, so it is taken as level with them, which narrows the chemical potentials' range or fixes them.", "With the Fermi level at the valence-band top, the formation energy is 3.36 eV at a charge of +2. By these runs that charge is never stable, and in a larger cell the defect may not keep it.", "N₂ is taken as no richer than at 1000 K and 1 bar, and all else is at 0 K. No growth is in equilibrium with so unstable a crystal. Its own atoms' chemical potentials are on average 0.05 eV higher than those that are used, and one element's may be many times that, which would shift the formation energies, but not the levels.", "The remaining notes are on the crystal's structure and ground state.", "In r²SCAN, a gap as narrow as this crystal's is often half the real one, or less."]}, "run_times": {"this_property": ["Our DFT code, r²SCAN single point (6 atoms, 144 k-points): 7 s on 4 vCPUs (Intel Xeon Platinum 8488C).", "Our DFT code, HSE06 single point with band energies (6 atoms, 243 k-points, bands at 1 k-point): 19 s on 16 vCPUs (AMD EPYC).", "Our DFT code, r²SCAN single point with band energies (6 atoms, 243 k-points, bands at 4 k-points): 4 s on 4 vCPUs (Intel Xeon 6975P-C).", "Our DFT code, r²SCAN DFPT Γ-point phonons, permittivity and Born charges with their ground state (6 atoms, 400 k-points, 1,176-point k-mesh for the density and further k-points of its own for the field's response): 26 s on 16 vCPUs (AMD EPYC).", "pydefect, finite-size charge corrections, 13 runs: 2 to 4 s each on 4 vCPUs (Intel Xeon), summing to 35 s.", "Its runs, timed or not, include those on the perfect crystal, and any on an element, but not those behind its hull of competing phases."]}}